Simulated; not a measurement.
{"formula": "Cs3Y2NpTe6", "space_group": "C2/m", "property": "orbital make-up of the electronic states", "method": {"name": "r²SCAN+rVV10, with Löwdin's projections of the states", "program": "our DFT code", "known_error": "In our tests on 61 crystals, our DFT code and VASP agreed within 0.05 eV on a centre and 1 point on a share nine times in ten, but another choice of orbitals often changes a share by 10 to 60% of itself, and typically moves a centre by 0.1 eV, or by 0.3 for an early metal's d and 0.7 for a metal's p."}, "notes": ["Our DFT code projects the states on free atoms' orbitals, made orthogonal by Löwdin's method, and our own script averages over energy, so counts and shares are approximate.", "A shell's centre is the mean energy of the middle 80% of its filled states, over all its element's atoms, and its marks are the means around their 10% and 90% points. Its count includes its share of the bonds, so a formally empty shell has one too.", "Energies are from the valence-band top, and states are counted down to −12 eV, or −17 for Cs 5p, Y 4d, Np 6d, Te 5s and Te 5p. A shell may have gaps between its marks, so its centre is a mean and needn't be a level. Weight in a distant band can pull a mark far out, and the centre too.", "In reality the 5f states of Np are much changed by spin–orbit coupling and by correlation, which are left out, so their figures are only a rough guide.", "The shares of the highest filled and the lowest empty state are means over any states that are degenerate with them. Those within 0.3 eV can differ, since a flatter band nearby can outweigh that state.", "The rest of the states lies in shells that aren't named, such as most elements' outer s, or in no orbital, as between the atoms. Most metals' empty p shells aren't projected on, so their neighbours' counts and shares take in part of that weight.", "The empty d shell of Cs isn't projected on, so the other atoms' shares take in part of that weight.", "The d shells of Y and Np are wide enough to take in part of the neighbours' states, so their weight in the filled states can be too high.", "These states are calculated without spin–orbit coupling, which would split Cs 5p and Te 5p.", "The remaining notes are on the crystal's structure and ground state.", "A partly filled 5f shell has several states in r²SCAN, and a calculation can end in one that is up to 0.1 eV per atom above the lowest, with another gap and another ranking of the magnetic orders.", "The ground state's moments on neptunium are the spins alone, without the orbital moments that spin–orbit coupling brings. The real moments on neptunium, and their order, may be quite different, or they may vanish.", "With moments on an open 5f shell, the gap in r²SCAN+rVV10 was typically one to two thirds of HSE06's in our tests, both without spin–orbit coupling, which may narrow them.", "With spin–orbit coupling a gap in r²SCAN+rVV10 is usually too narrow, so it needn't be nearer the real one than the gap without.", "r²SCAN+rVV10 can choose the wrong magnetic order, or give one to a crystal that really has none."], "caution": "The crystal's structure or ground state is in some doubt; see the notes after the results.", "values": {"filled_shells": {"Cs 5p": {"electrons_per_atom": 6.0, "centre_eV": -9.1, "lower_mark_eV": -9.5, "upper_mark_eV": -8.9}, "Y 4d": {"electrons_per_atom": 1.8, "centre_eV": null, "lower_mark_eV": null, "upper_mark_eV": -1.5}, "Np 6d": {"electrons_per_atom": 1.9, "centre_eV": null, "lower_mark_eV": null, "upper_mark_eV": -1.6}, "Np 5f": {"electrons_per_atom": 4.2, "centre_eV": -0.44, "lower_mark_eV": -1.4, "upper_mark_eV": -0.2}, "Te 5s": {"electrons_per_atom": 1.7, "centre_eV": -10.54, "lower_mark_eV": -10.9, "upper_mark_eV": -9.5}, "Te 5p": {"electrons_per_atom": 4.8, "centre_eV": -2.01, "lower_mark_eV": -3.1, "upper_mark_eV": -1.1}}, "shares_within_0.3_eV_of_the_valence_band_top_percent": {"Np 5f": 77, "Te 5p": 19, "Y 4d": 3, "the rest": 1}, "shares_within_0.3_eV_of_the_conduction_band_bottom_percent": {"Y 4d": 45, "Np 6d": 21, "Np 5f": 6, "Te 5p": 6, "the rest": 22}, "shares_of_the_highest_filled_state_percent": {"Np 5f": 58, "Te 5p": 39, "Y 4d": 1, "the rest": 1}, "shares_of_the_lowest_empty_state_percent": {"Y 4d": 47, "Np 6d": 23, "Te 5p": 4, "the rest": 26}}, "structure": {"cell": {"a": 7.866, "b": 13.647, "c": 9.243, "beta": 106.56}, "sites": [["Cs", "2a", 0, 0, 0], ["Cs", "4g", 0, 0.3354, 0], ["Y", "4h", 0, 0.167, 0.5], ["Np", "2d", 0, 0.5, 0.5], ["Te", "4i", 0.2246, 0, 0.6923], ["Te", "8j", 0.234, 0.3301, 0.6931]], "relaxed_in": "r²SCAN+rVV10", "starting_structure": "a calculated one from the Alexandria database"}, "ground_state": {"method": "r²SCAN+rVV10", "program": "our DFT code", "energy_above_hull_meV_per_atom": 3, "magnetic_order": "antiferromagnetic", "kind_of_order_is_decided_in_this_method": false}, "notes_on_the_results": {"notes": ["Part of Y 4d lies far down, among the s bands, which pull its lower mark down to −8.8 eV, and can pull its centre too, which comes out at −2.65 eV, so neither is given as a value.", "Part of Np 6d lies far down, among the s bands, which pull its lower mark down to −10.5 eV, and can pull its centre too, which comes out at −3.15 eV, so neither is given as a value.", "The highest energy at which Cs 5p holds most of the states is −8.68 eV, and the next band begins 5.00 eV above that.", "The remaining notes are on the crystal's structure and ground state.", "The ground state's band edges weren't searched for again with spin–orbit coupling, so its gap with that may be too wide.", "Its orders lie further apart than couplings of spins could put them, mostly by their fillings of the 5f orbitals, so the order is in doubt."]}, "run_times": {"this_property": ["Our DFT code, r²SCAN+rVV10 single point with density of states (24 atoms, 36 k-points, 245-point k-mesh for the density of states, spin-polarised): 13 min on 16 vCPUs (Intel Xeon)."]}}